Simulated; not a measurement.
{"formula": "Cs2RbEuF6", "space_group": "P2_1/c", "property": "magnetic ground state among collinear orders", "method": {"name": "r²SCAN", "program": "dft", "known_error": "On compounds whose moments are Eu's in our tests, it told rightly whether a magnet has a net moment or is an antiferromagnet in 40 of 65, gave a net moment to 25 of the 51 antiferromagnets, and gave moments to all 6 that have no magnetic order. Its competing phases and elements may have used any of our builds. Put on one zero, their energies agreed within 0.13 meV per atom in nine of ten, but about one magnetic run in fifty ended in another state."}, "notes": ["The moments are spins alone, and a site's is that within a sphere whose radius is about 0.4 of its atom's shortest bond.", "r²SCAN puts Eu's filled 4f levels too high, which narrows the gap of a compound of divalent Eu or closes it, and its volume can be 5% too small. It also binds trivalent Eu too weakly, by about 0.6 eV for each Eu atom beyond its usual error, in our test against measurement.", "Beside the open 4f shell of trivalent Ce, Eu or Yb, the gap in r²SCAN usually opens at the 4f levels, and was 4 to 8 times too narrow in our tests on five oxides."], "caution": "Some of these results are doubtful; see the notes after them.", "values": {"magnetic_order": "ferromagnetic", "kind_of_order_is_decided_in_this_method": false, "net_moment_μB_per_formula_unit": 6.0, "magnetisation_T": 0.31, "site_moments_μB": {"Eu": 5.87}}, "structure": {"cell": {"a": 6.872, "b": 6.91, "c": 11.859, "beta": 125.57}, "sites": [["Cs", "4e", 0.259, 0.0319, 0.7492], ["Rb", "2a", 0, 0, 0], ["Eu", "2d", 0.5, 0, 0.5], ["F", "4e", 0.1963, 0.0345, 0.2773], ["F", "4e", 0.2864, 0.6927, 0.0406], ["F", "4e", 0.3557, 0.2474, 0.0475]], "relaxed_in": "r²SCAN", "starting_structure": "a guess, made by putting other elements into another crystal's structure, and relaxing or resizing it with learned potentials"}, "ground_state": {"method": "r²SCAN", "program": "dft", "energy_above_hull_meV_per_atom": 0}, "notes_on_the_results": {"notes": ["The lowest orders that were compared lie within 1 meV per magnetic atom of each other, so in this method the crystal would order only below about 10 K, if at all, unless other pairs of spins couple more strongly.", "Learned potentials relaxed some other structures of this formula and put them higher, and DFT didn't calculate them, so one may still be lower.", "Its Eu has a moment of about 6 μB, which marks it as trivalent, or nearly so. The real trivalent ion has no moment in its ground state, since its orbital moment, which is left out here, cancels its spin. r²SCAN also puts its one empty majority-spin 4f level at or just above the Fermi level, which closes any real gap or makes it far too narrow.", "The magnetic order is undecided, since the lowest states are too close to rank with confidence. One of them has opposed spins and no net moment, and the values are for another.", "This is the lowest state found from eight collinear starts. With the full k-points, and relaxed only where that promised a gain, the best other state, in which the share of Eu–Eu pairs that are opposed is 4/5 at 6.86 Å and none at 6.91 Å, lies within 0.1 meV per Eu of it."]}}